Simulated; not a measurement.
{"formula": "SrAgTeF", "space_group": "P4/nmm", "property": "vacancy", "of": {"defect": "Sr vacancy", "charge": 0}, "method": {"name": "r²SCAN supercell, relaxed in a fixed cell", "program": "dft", "known_error": "In 25 pure metals the vacancy's energy was 0.3 eV from the measured one on average and up to 1.1 eV off, and five vacancies other than O's in compounds with a gap were 0.2 to 1.1 eV too low; no alloy or metallic compound was checked, and of magnetic compounds only two oxides, whose O vacancies were 0.3 and 0.9 eV too high."}, "notes": ["It is in a supercell of 64 atoms that repeats every 12.3 Å.", "In the compound the chemical potential of Sr is at most its element's, and wherever it is lower, the vacancy costs less by as much.", "Only the neutral defect was calculated, though in a crystal with a gap a charged one may cost less.", "The values leave out spin–orbit coupling.", "The remaining notes are on the crystal's structure and ground state.", "r²SCAN puts Cu's and Ag's filled d levels too high, so such a compound's gap is typically 0.6 to 1.1 eV too narrow, and can close.", "With spin–orbit coupling a gap in r²SCAN is usually too narrow, so it needn't be nearer the real one than the gap without."], "caution": "Some of these results are doubtful; see the notes after them.", "structure": {"origin_choice": 2, "cell": {"a": 4.333, "c": 9.697}, "sites": [["Ag", "2a", 0.75, 0.25, 0], ["Sr", "2c", 0.25, 0.25, 0.3657], ["Te", "2c", 0.25, 0.25, 0.8013], ["F", "2b", 0.75, 0.25, 0.5]], "relaxed_in": "r²SCAN", "starting_structure": "a calculated one from the Materials Project"}, "values": {"formation_energy_with_its_atom_put_in_its_element_eV": 5.31, "the_same_with_no_atom_moved_eV": 6.38, "element_as": "fcc Sr (space group Fm-3m, ferromagnetic in r²SCAN, unlike the real metal; the moments lower that metal by about 8 meV per Sr atom)", "change_of_net_moment_muB": 0.0}, "ground_state": {"method": "r²SCAN", "program": "dft", "energy_above_hull_meV_per_atom": 0, "magnetic_order": "none"}, "notes_on_the_results": {"notes": ["Relaxing moves the nearest atoms: 4 F by 0.32 Å outwards.", "The crystal's gap in r²SCAN is 1.86 eV, and the vacancy leaves 2.0 empty states about 0.1 eV above the valence band.", "Many real oxides, nitrides and halides trap a hole on one or two anions beside a cation's vacancy, and a functional without exact exchange tends to spread it. So such a vacancy's empty levels may lie much deeper in the gap, and nothing here shows that it is a shallow acceptor.", "A learned potential (PET-OMat) gave DFT its first guess, and found no other low minimum by pushing the atoms around this vacancy. From the undistorted crystal, DFT reached the same energy. A further starting structure for DFT had a new bond between two of the vacancy's anions. That gave no clearly lower form."]}, "run_times": {"this_property": ["The learned potential PET-OMat, relaxations of a supercell with a vacancy (63 atoms, 1 defect position): 43 s on 16 vCPUs (AMD EPYC).", "r²SCAN relaxation in a fixed cell, 4 runs (9 k-points): from 32 s (63 atoms, 4 steps) to 83 s (63 atoms, 9 steps) on 16 vCPUs (AMD EPYC), summing to 3.2 min.", "r²SCAN single point, 7 runs (63 atoms): from 19 s (16 k-points) to 70 s (9 k-points, spin-polarised) on 16 vCPUs (AMD EPYC), summing to 5.0 min.", "r²SCAN single point, 3 runs: from 7 s (8 atoms, 72 k-points) to 52 s (63 atoms, 9 k-points) on 4 vCPUs (AMD EPYC), summing to 68 s.", "Together these used 2.5 vCPU-hours.", "Its runs, timed or not, include those on the perfect crystal, but not any shared ones behind its element's energy."]}}